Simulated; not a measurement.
{"formula": "ZnAlAsSe", "space_group": "R3m", "property": "pair of antisites", "of": {"defect": "Al and Zn on each other's sites", "charge": 0}, "method": {"name": "r²SCAN supercell, relaxed in a fixed cell", "program": "dft", "known_error": "It wasn't checked against measurement; in our tests larger cells changed it by up to 0.52 eV, and may change it by more where the two atoms aren't neighbours or leave their sites."}, "notes": ["Two nearby atoms of unlike elements, from among Al, As and Zn, were exchanged in a supercell of 64 atoms that repeats every 11.3 Å, and all atoms were relaxed in the fixed cell.", "Only the neutral defect was calculated, though in a crystal with a gap a charged one may cost less.", "The remaining notes are on the crystal's structure and ground state.", "The gap in r²SCAN is typically 20 to 30% too narrow, by our tests."], "structure": {"cell": {"a": 4.011, "c": 19.629}, "sites": [["Zn", "3a", 0, 0, 0], ["Al", "3a", 0, 0, 0.496], ["As", "3a", 0, 0, 0.1234], ["Se", "3a", 0, 0, 0.6205]], "relaxed_in": "r²SCAN", "starting_structure": "a calculated one, made by putting other elements into a structure from the Materials Project or the Crystallography Open Database and relaxing it with the learned potential PET-OMat"}, "values": {"energy_to_exchange_two_nearby_atoms_eV": 0.51}, "ground_state": {"method": "r²SCAN", "program": "dft", "energy_above_hull_meV_per_atom": 1, "magnetic_order": "none"}, "notes_on_the_results": {"notes": ["The cheapest pair that stays exchanged is Al–Zn (4.07 Å), whose exchange takes 0.51 eV.", "The mean distance to the atoms that were nearest to each site goes from 2.44 to 2.45 Å with Zn on Al's site (3 As and 1 Se) and from 2.47 to 2.44 Å with Al on Zn's site (1 As and 3 Se).", "The crystal's gap in r²SCAN is 2.00 eV, and the swap leaves no level deep in it, and no free electrons or holes.", "A learned potential (PET-OMat) gave DFT its first guesses, and found no other low minimum by pushing the atoms around this pair, leaving aside any in which it goes back. Also relaxed: Al–Zn (3.94 Å), 0.02 eV higher; As–Zn (4.69 Å), 6.69 eV higher; As–Zn (4.73 Å), 6.88 eV higher. As–Zn (2.42 Å) doesn't count, since on relaxing one of the two atoms goes back to its own site. A further pair was relaxed only with that potential, which puts Al–As (2.44 Å) higher, though it can misrank them."]}, "run_times": {"this_property": ["The learned potential PET-OMat, relaxations of a supercell with an antisite pair, 2 runs (64 atoms): 29 s (4 defect positions) and 41 s (2 defect positions) on 16 vCPUs (AMD EPYC).", "r²SCAN relaxation in a fixed cell, 7 runs (64 atoms, 4 k-points): from 19 s (5 steps) to 54 s (11 steps) on 16 vCPUs (AMD EPYC), summing to 3.8 min.", "r²SCAN single point, 13 runs (64 atoms): from 15 s (4 k-points, spin-polarised) to 2.0 min (3×3×3 k-mesh) on 16 vCPUs (AMD EPYC), summing to 8.4 min.", "r²SCAN single point, 2 runs (4 atoms): 8 s (432 k-points) and 14 s (64 k-points) on 4 vCPUs (AMD EPYC).", "Together these used 3.6 vCPU-hours.", "Its runs, timed or not, include those on the perfect crystal."]}}